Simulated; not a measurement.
{"formula": "CrCmTeO6", "space_group": "P-31c", "property": "Bader charges", "method": {"name": "r²SCAN+U (U = 1 eV on Cr), with Bader's analysis of the density", "program": "our DFT code", "known_error": "In our tests on over 100 crystals, our DFT code's and VASP's mean charges of an element differed by 0.01 e in the median, and by about 0.3 e at most, in perchlorates, where our DFT code's match a calculation with all the electrons."}, "notes": ["A Bader charge is not an oxidation state: in a salt it's usually smaller, and in an alloy it also counts how the atoms share the space.", "Our own script averages the atoms' charges, and gives any maximum of the density on a bond between two like atoms of a non-metal or metalloid to those atoms.", "The values leave out spin–orbit coupling.", "The remaining notes are on the crystal's structure and ground state.", "Nearly all the compounds of Cm from which the hull is built are copies of like elements' compounds, so a missing competing phase is likelier than usual.", "In our tests on oxides, the gap in r²SCAN with a U missed measured ones by 0.5 eV on average, and was about as often too wide as too narrow.", "r²SCAN+U can choose the wrong magnetic order, or give one to a crystal that really has none."], "caution": "The crystal's structure or ground state is in some doubt; see the notes after the results.", "values": {"mean_charges_e": {"Cr": 1.89, "Cm": 2.28, "Te": 3.42, "O": -1.26}, "mean_basin_volumes_Å3": {"Cr": 7.7, "Cm": 17.8, "Te": 8.4, "O": 13.7}}, "structure": {"cell": {"a": 5.157, "c": 10.093}, "sites": [["Cr", "2c", "1/3", "2/3", 0.25], ["Cm", "2b", 0, 0, 0], ["Te", "2d", "2/3", "1/3", 0.25], ["O", "12i", 0.0089, 0.3717, 0.6434]], "relaxed_in": "r²SCAN+U (U = 1 eV on Cr)", "starting_structure": "a guess, made by putting other elements into another crystal's structure, with its cell estimated from like compounds, by learned potentials and a fit to DFT's volumes"}, "ground_state": {"method": "r²SCAN+U", "program": "our DFT code", "energy_above_hull_meV_per_atom": 0, "magnetic_order": "ferrimagnetic", "kind_of_order_is_decided_in_this_method": false}, "notes_on_the_results": {"notes": ["The remaining notes are on the crystal's structure and ground state.", "The magnetic order is undecided, since the lowest states are too close to rank with confidence.", "The gap depends on the order: in r²SCAN+U and on the same k-points, another state, with opposed spins and no net moment, has a gap that is 0.13 eV wider."]}, "run_times": {"this_property": ["Our DFT code, r²SCAN+U single point with Bader charges (18 atoms, 256 k-points, spin-polarised): 17 s on 16 vCPUs (AMD EPYC)."]}}